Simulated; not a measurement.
{"formula": "Zn2SeS", "space_group": "P3m1", "property": "point defect", "of": {"defect": "interstitial Se"}, "method": {"name": "HSE06 supercell at one k-point, with the atoms held where r²SCAN left them after a search in PBEsol, and corrected for its size", "program": "VASP 6.6.1, with our DFT code for the band gap and the permittivities, and pydefect 0.10.1 for the correction", "known_error": "This sort of defect wasn't checked systematically, but donors' levels deeper than 0.1 eV were 0.3 eV from measured ones on average, and anion vacancies' 0.5 eV."}, "notes": ["Charges from +2 to −2 were calculated, in a supercell of 48 atoms whose images lie 10.1 Å apart. There, at one mean-value k-point, away from Γ, VASP relaxed 22 defect structures with PBEsol, and then, with r²SCAN, the best at each charge that the defect held. A relaxation stops, often at its first step in the second functional, once it is predicted to gain under 4 meV more in the first or 8 meV in the second, and that gain is counted. One that runs out of steps may have up to 50 meV left. The size correction (after Kumagai and Oba) uses a static permittivity of 8.7 to 9.2 by axis.", "Each charge's spin was chosen in PBEsol, at a k-point that splits degenerate levels, so a higher one may be the true one. Only its likeliest places were calculated, so a lower one may have been missed. Only the nearest neighbours are listed, so longer bonds may be left out.", "The remaining notes are on the crystal's structure and ground state.", "The gap in r²SCAN is typically 20 to 30% too narrow, by our tests."], "caution": "Some of these results are doubtful; see the notes after them.", "structure": {"cell": {"a": 3.903, "c": 6.411}, "sites": [["Zn", "1a", 0, 0, 0], ["Zn", "1b", "1/3", "2/3", 0.4775], ["Se", "1a", 0, 0, 0.6166], ["S", "1b", "1/3", "2/3", 0.1136]], "relaxed_in": "r²SCAN", "starting_structure": "a calculated one from the Open Quantum Materials Database"}, "values": {"host_band_gap_eV": 2.66, "stable_charges": [2, 1, 0, -2], "transition_levels": [{"charges": "+2/+1", "above_valence_band_eV": 0.13, "below_conduction_band_eV": 2.53}, {"charges": "+1/0", "above_valence_band_eV": 0.45, "below_conduction_band_eV": 2.21}, {"charges": "0/-2", "above_valence_band_eV": 2.51, "below_conduction_band_eV": 0.15}]}, "ground_state": {"method": "r²SCAN", "program": "our DFT code", "energy_above_hull_meV_per_atom": 16, "magnetic_order": "none"}, "notes_on_the_results": {"notes": ["VASP then ran HSE06 on five of the defect's structures and on the perfect cell, with the atoms held. Those are the states that were stable in r²SCAN or might become so, and the hybrid hasn't tested any other charge. The valence-band top is the perfect cell's highest level, moved by r²SCAN's step from its k-point to the true top, and the gap of 2.7 eV is HSE06's by our DFT code.", "As the Fermi level rises through the gap, the defect's charge goes from +2 to +1, then 0, then −2. (+2/+1) lies 0.13 eV above the valence-band top and 2.53 eV below the conduction-band bottom. (+1/0) lies 0.45 eV above the valence-band top and 2.21 eV below the conduction-band bottom. (0/−2) lies 2.51 eV above the valence-band top and 0.15 eV below the conduction-band bottom. It takes more than one electron at once (negative U), and there the charge −1 lies 0.19 eV higher.", "Counting from the valence-band top, the study from r²SCAN's energies, in the same gap, has (+1/0) at 0.48 eV; (0/−2) at 2.43 eV.", "At a charge of −2, it has 6 Zn at 2.41 to 2.79 Å and 3 S at 2.93 Å. At a charge of 0, it has 1 S at 2.16 Å and 2 Zn at 2.37 to 2.41 Å, and one S atom has moved 1.1 Å away from it. At a charge of +1, with one unpaired electron and 70% of the atoms' spin on one Se and one S, it has 1 S at 2.17 Å and 1 Zn at 2.40 Å, and one S atom has moved 1.0 Å away from it. At a charge of +2, it has 1 S at 2.22 Å, 1 Se at 2.42 Å and 1 Zn at 2.46 Å, and one S atom has moved 0.9 Å away from it.", "That near the valence-band top, and at so high a charge, (+2/+1) may not lie in the gap at all, given the error of the correction for the cell's size. That near the conduction-band bottom, and at so high a charge, (0/−2) may not lie in the gap at all, given the error of the correction for the cell's size. Not every starting structure settled in the search for a distortion that traps a hole at a charge of −2, so a lower state at a charge of −1 may have been missed.", "HSE06 often makes so wide a gap too narrow, by a few tenths of an eV or, in the widest, by over 2 eV, so levels may lie further from one edge or both than is given, and one just inside the true gap may be missed.", "The remaining notes are on the crystal's structure and ground state.", "Another structure of this formula, one from the Materials Project in space group P-4m2, lies 6 meV per atom below the crystal."]}, "run_times": {"this_property": ["Our DFT code, r²SCAN single point (4 atoms, 144 k-points): 4 s on 4 vCPUs (AMD EPYC).", "Our DFT code, HSE06 single point (4 atoms, 144 k-points): 11 s on 16 vCPUs (AMD EPYC).", "Our DFT code, r²SCAN single point with band energies (4 atoms, 288 k-points, bands at 4 k-points): 7 s on 4 vCPUs (AMD EPYC).", "Our DFT code, r²SCAN DFPT Γ-point phonons, permittivity and Born charges with their ground state (4 atoms, 240 k-points, further k-points of its own for the field's response): 36 s on 4 vCPUs (AMD EPYC).", "pydefect, finite-size charge corrections, 28 runs: 2 to 5 s each on 4 vCPUs, summing to 85 s.", "Its runs, timed or not, include those on the perfect crystal, and the semilocal search for the defect's structures."]}}